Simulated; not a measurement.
{"formula": "RhHg2", "space_group": "P4/mmm", "property": "Raman spectrum", "method": {"name": "harmonic modes at Γ, from force constants by perturbation theory in r²SCAN", "program": "The DFT code, with our own scripts for the modes and their symmetries", "known_error": "In our tests on 8 metals, half of 23 measured Raman lines were met within 2.1%, but three were 13 to 15% off."}, "notes": ["The k-points can move a metal's low modes far: in our tests a denser mesh raised one by half in one metal, and made a large imaginary one real in another.", "The values leave out spin–orbit coupling."], "structure": {"cell": {"a": 4.585, "c": 3.03}, "sites": [["Rh", "1a", 0, 0, 0], ["Hg", "2e", 0, 0.5, 0.5]], "relaxed_in": "r²SCAN", "starting_structure": "a measured one from the Crystallography Open Database"}, "values": {"lines_allowed_by_symmetry": 0, "strongest_line_cm-1": null, "strongest_line_percent_of_area": null, "strongest_line_efficiency_1e-9_per_cm_per_sr": 0, "total_efficiency_1e-9_per_cm_per_sr": 0, "lines": [], "optical_modes_by_where_symmetry_allows_them": {"infrared": "A2u + 2Eu", "neither Raman nor infrared": "B2u"}}, "ground_state": {"method": "r²SCAN", "program": "dft", "energy_above_hull_meV_per_atom": 9, "magnetic_order": "none"}, "notes_on_the_results": {"notes": ["There is no first-order Raman line. Weaker scattering by pairs of phonons isn't calculated.", "A separate calculation of its harmonic spectrum, by frozen waves, found no imaginary mode at its own wavevectors."]}, "run_times": {"this_property": ["r²SCAN DFPT Γ-point phonons with their ground state (3 atoms, 2,940 k-points): 4.6 min on 16 vCPUs (Intel Xeon)."]}}